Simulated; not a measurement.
{"formula": "Cu(HSeO3)2", "space_group": "P2_1/c", "property": "phonon spectrum", "method": {"name": "harmonic phonons by finite displacements in r²SCAN+rVV10", "program": "The DFT code for the forces and phonopy 4.13 for the interpolation, with our own scripts for the force constants and sums", "known_error": "In our tests of r²SCAN on magnetic insulators, mostly with a U, the highest optical frequency at Γ, without any longitudinal shift, was typically 1% from the measured one and at worst 35% (17 crystals), and the entropy, which lacks the spins' part, up to 22% too low (4)."}, "notes": ["The force constants are from frozen waves at 8 distinct wavevectors, on a superlattice that is at least 11 Å across.", "The LO–TO splitting is from Born charges and ε∞ found by perturbation theory with PBEsol+U, on the crystal as relaxed in PBEsol+U, with a U of 7 eV on Cu, so the longitudinal modes and the highest frequency are less sure than the rest.", "The optical frequencies at Γ are without the shift of the longitudinal modes.", "The sums over the modes are given whether or not the crystal survives to each temperature, and leave out anharmonicity, thermal expansion and the spins' part.", "An instability between the calculated wavevectors could be missed, as could a weak one to a uniform strain.", "The Debye temperature is that of a Debye spectrum with the same mean frequency, and can lie far from the usual one, which rests on the sound waves.", "The dispersion's lines are in the reciprocal axes of the conventional cell, and run from Γ up to the wave that doubles the primitive cell. A point with * is interpolated, which is least sure for the lowest branches, and can make a real mode imaginary. At ζ = 0 the longitudinal modes have their shift for that direction.", "Wavevectors q are in the reciprocal axes of the conventional cell.", "The remaining notes are on the crystal's structure and ground state.", "Without a U, the gap in r²SCAN+rVV10 of a compound with moments on an open d shell can be several times too narrow.", "r²SCAN+rVV10 can choose the wrong magnetic order, or give one to a crystal that really has none."], "values": {"has_imaginary_modes": false, "highest_frequency_cm-1": 3096, "optical_frequencies_at_gamma_cm-1": [57, 67, 86, 90, 91, 96, 116, 120, 124, 134, 138, 149, 154, 157, 183, 193, 199, 205, 227, 235, 239, 256, 260, 267, 283, 300, 306, 332, 347, 370, 374, 379, 423, 452, 455, 497, 516, 534, 535, 605, 614, 615, 616, 711, 722, 727, 749, 776, 778, 785, 796, 815, 816, 820, 824, 1230, 1236, 1253, 1259, 2974, 2982, 3006, 3009], "highest_longitudinal_frequency_at_gamma_cm-1": 3096, "frequencies_at_zone_boundary_cm-1": {"q = (0, 1/2, 1/2)": [38, 38, 59, 59, 80, 80, 88, 88, 100, 100, 126, 126, 131, 131, 154, 154, 160, 160, 187, 187, 215, 215, 232, 232, 251, 251, 294, 294, 299, 299, 356, 356, 362, 362, 403, 403, 451, 451, 507, 507, 538, 538, 610, 610, 618, 618, 722, 722, 752, 752, 780, 780, 799, 799, 817, 817, 823, 823, 1236, 1236, 1253, 1253, 2974, 2974, 3052, 3052], "q = (0, 0, 1/2)": [41, 41, 66, 66, 83, 83, 88, 88, 99, 99, 100, 100, 138, 138, 150, 150, 170, 170, 195, 195, 223, 223, 233, 233, 250, 250, 288, 288, 300, 300, 350, 350, 361, 361, 407, 407, 441, 441, 521, 521, 536, 536, 610, 610, 613, 613, 725, 725, 752, 752, 777, 777, 806, 806, 810, 810, 828, 828, 1236, 1236, 1254, 1254, 2976, 2976, 3050, 3050], "q = (0, 1/2, 0)": [45, 45, 62, 62, 83, 83, 90, 90, 96, 96, 116, 116, 134, 134, 148, 148, 156, 156, 205, 205, 209, 209, 240, 240, 252, 252, 286, 286, 318, 318, 348, 348, 368, 368, 409, 409, 446, 446, 522, 522, 527, 527, 612, 612, 625, 625, 715, 715, 742, 742, 778, 778, 810, 810, 814, 814, 820, 820, 1234, 1234, 1256, 1256, 2976, 2976, 3028, 3028], "q = (1/2, 0, 0)": [48, 58, 72, 75, 81, 89, 92, 96, 98, 102, 109, 122, 123, 130, 144, 149, 173, 182, 191, 199, 216, 217, 234, 245, 256, 258, 277, 287, 302, 302, 342, 350, 358, 361, 379, 431, 452, 458, 494, 511, 536, 537, 605, 614, 620, 640, 718, 722, 734, 751, 775, 786, 792, 796, 819, 826, 832, 835, 1236, 1236, 1252, 1254, 2973, 2981, 3022, 3035], "q = (1/2, 1/2, 0)": [52, 52, 70, 70, 86, 86, 95, 95, 104, 104, 130, 130, 135, 135, 136, 136, 159, 159, 196, 196, 212, 212, 241, 241, 260, 260, 281, 281, 303, 303, 353, 353, 358, 358, 408, 408, 449, 449, 522, 522, 524, 524, 610, 610, 622, 622, 719, 719, 746, 746, 778, 778, 805, 805, 819, 819, 829, 829, 1236, 1236, 1253, 1253, 2974, 2974, 3036, 3036], "q = (1/2, 0, 1/2)": [54, 54, 62, 62, 74, 74, 96, 96, 102, 102, 119, 119, 136, 136, 150, 150, 176, 176, 197, 197, 225, 225, 240, 240, 262, 262, 284, 284, 296, 296, 342, 342, 366, 366, 406, 406, 442, 442, 523, 523, 527, 527, 611, 611, 633, 633, 718, 718, 739, 739, 778, 778, 805, 805, 814, 814, 839, 839, 1234, 1234, 1256, 1256, 2977, 2977, 3006, 3006], "q = (1/2, 1/2, 1/2)": [59, 59, 66, 66, 83, 83, 91, 91, 99, 99, 118, 118, 138, 138, 153, 153, 158, 158, 189, 189, 227, 227, 234, 234, 272, 272, 295, 295, 296, 296, 352, 352, 356, 356, 413, 413, 448, 448, 501, 501, 537, 537, 613, 613, 624, 624, 723, 723, 732, 732, 782, 782, 806, 806, 821, 821, 828, 828, 1234, 1234, 1256, 1256, 2976, 2976, 3014, 3014]}, "dispersion_cm-1": {"(ζ, 0, 0)": {"ζ = 0": [0, 0, 0, 57, 67, 86, 90, 92, 96, 118, 120, 124, 134, 138, 152, 154, 157, 184, 193, 199, 205, 227, 239, 242, 256, 260, 280, 283, 301, 306, 332, 347, 370, 374, 379, 423, 453, 455, 497, 516, 534, 546, 605, 614, 616, 627, 711, 727, 749, 749, 776, 785, 796, 815, 815, 816, 824, 850, 1230, 1238, 1253, 1259, 2974, 2982, 3006, 3058], "ζ = 1/4*": [43, 44, 57, 73, 74, 82, 90, 91, 100, 100, 111, 121, 132, 141, 145, 151, 173, 176, 191, 200, 219, 230, 232, 239, 254, 255, 283, 289, 295, 303, 342, 349, 364, 365, 405, 407, 437, 445, 522, 525, 529, 530, 607, 614, 619, 627, 721, 722, 737, 753, 777, 779, 799, 810, 812, 820, 830, 843, 1233, 1237, 1254, 1256, 2973, 2982, 3016, 3046], "ζ = 1/2": [48, 58, 72, 75, 81, 89, 92, 96, 98, 102, 109, 122, 123, 130, 144, 149, 173, 182, 191, 199, 216, 217, 234, 245, 256, 258, 277, 287, 302, 302, 342, 350, 358, 361, 379, 431, 452, 458, 494, 511, 536, 537, 605, 614, 620, 640, 718, 722, 734, 751, 775, 786, 792, 796, 819, 826, 832, 835, 1236, 1236, 1252, 1254, 2973, 2981, 3022, 3035]}, "(0, ζ, 0)": {"ζ = 0": [0, 0, 0, 57, 67, 87, 90, 91, 96, 116, 122, 124, 134, 138, 149, 154, 158, 183, 193, 199, 205, 227, 235, 250, 256, 260, 267, 283, 300, 332, 332, 347, 370, 374, 379, 423, 452, 466, 497, 516, 535, 549, 605, 614, 615, 631, 711, 722, 740, 749, 776, 778, 796, 805, 815, 820, 820, 824, 1233, 1236, 1253, 1259, 2974, 2982, 3009, 3053], "ζ = 1/4*": [24, 35, 52, 56, 70, 79, 90, 91, 104, 105, 113, 130, 130, 135, 149, 154, 155, 172, 190, 204, 213, 221, 236, 242, 249, 262, 276, 286, 305, 328, 340, 348, 366, 373, 388, 427, 440, 460, 507, 518, 532, 541, 608, 613, 619, 629, 712, 720, 740, 746, 777, 778, 800, 807, 817, 818, 819, 822, 1233, 1235, 1254, 1258, 2974, 2980, 3014, 3045], "ζ = 1/2": [45, 45, 62, 62, 83, 83, 90, 90, 96, 96, 116, 116, 134, 134, 148, 148, 156, 156, 205, 205, 209, 209, 240, 240, 252, 252, 286, 286, 318, 318, 348, 348, 368, 368, 409, 409, 446, 446, 522, 522, 527, 527, 612, 612, 625, 625, 715, 715, 742, 742, 778, 778, 810, 810, 814, 814, 820, 820, 1234, 1234, 1256, 1256, 2976, 2976, 3028, 3028]}, "(0, 0, ζ)": {"ζ = 0": [0, 0, 0, 57, 67, 86, 90, 93, 96, 116, 120, 124, 134, 138, 149, 154, 157, 184, 193, 199, 205, 227, 239, 243, 256, 260, 267, 283, 301, 306, 332, 347, 370, 374, 379, 423, 454, 455, 497, 516, 534, 556, 605, 614, 616, 616, 711, 727, 749, 757, 776, 785, 796, 803, 815, 815, 824, 830, 1230, 1236, 1253, 1259, 2974, 2982, 3006, 3096], "ζ = 1/4*": [25, 37, 47, 52, 68, 85, 90, 91, 93, 106, 121, 123, 137, 137, 140, 149, 164, 179, 192, 205, 211, 221, 234, 245, 250, 253, 281, 285, 297, 306, 338, 350, 365, 367, 388, 427, 438, 450, 513, 517, 530, 551, 607, 613, 614, 615, 716, 728, 747, 757, 775, 784, 799, 804, 813, 814, 826, 830, 1232, 1237, 1253, 1257, 2974, 2979, 3020, 3081], "ζ = 1/2": [41, 41, 66, 66, 83, 83, 88, 88, 99, 99, 100, 100, 138, 138, 150, 150, 170, 170, 195, 195, 223, 223, 233, 233, 250, 250, 288, 288, 300, 300, 350, 350, 361, 361, 407, 407, 441, 441, 521, 521, 536, 536, 610, 610, 613, 613, 725, 725, 752, 752, 777, 777, 806, 806, 810, 810, 828, 828, 1236, 1236, 1254, 1254, 2976, 2976, 3050, 3050]}}, "density_of_states": {"bin_width_cm-1": 200, "percent_of_modes": [29, 23, 11, 16, 8, 0, 6, 0, 0, 0, 0, 0, 0, 0, 3, 3]}, "mean_frequency_cm-1": 590, "mean_frequency_by_element_cm-1": {"Cu": 206, "H": 1590, "Se": 242, "O": 437}, "debye_temperature_of_the_mean_frequency_K": 1132, "widest_gap_cm-1": 1713, "branch_groups": [{"branches": 38, "range_cm-1": [0, 466], "kinetic_energy_percent": {"O": 58, "Se": 26, "Cu": 15}}, {"branches": 4, "range_cm-1": [494, 556], "kinetic_energy_percent": {"O": 80, "Se": 10}}, {"branches": 4, "range_cm-1": [605, 659], "kinetic_energy_percent": {"O": 80, "Se": 17}}, {"branches": 4, "range_cm-1": [711, 757], "kinetic_energy_percent": {"O": 64, "H": 22, "Se": 14}}, {"branches": 8, "range_cm-1": [772, 854], "kinetic_energy_percent": {"O": 57, "H": 35}}, {"branches": 2, "range_cm-1": [1230, 1239], "kinetic_energy_percent": {"H": 94}}, {"branches": 2, "range_cm-1": [1252, 1259], "kinetic_energy_percent": {"H": 94}}, {"branches": 2, "range_cm-1": [2972, 2982], "kinetic_energy_percent": {"H": 93}}, {"branches": 2, "range_cm-1": [3005, 3096], "kinetic_energy_percent": {"H": 94}}], "zero_point_energy_meV_per_atom": 109.8, "vibrational_free_energy_meV_per_atom": {"50 K": 109, "100 K": 107, "200 K": 97, "298 K": 81, "600 K": 0, "1000 K": -158}, "vibrational_entropy_J_per_K_mol_atoms": {"50 K": 2.1, "100 K": 5.9, "200 K": 13.1, "298 K": 18.9, "600 K": 32.0, "1000 K": 43.2}, "isochoric_heat_capacity_J_per_K_mol_atoms": {"50 K": 3.7, "100 K": 7.7, "200 K": 13.0, "298 K": 16.3, "600 K": 20.8, "1000 K": 22.7}, "isochoric_specific_heat_at_298_K_J_per_g_K": 0.561, "mean_on_site_force_constant_N_per_m": {"Cu": 220, "H": 208, "Se": 531, "O": 284}, "rms_displacement_along_one_axis_at_298_K_Å": {"Cu": 0.111, "H": 0.169, "Se": 0.111, "O": 0.135}, "rms_displacement_along_one_axis_at_0_K_Å": {"Cu": 0.045, "H": 0.13, "Se": 0.043, "O": 0.066}, "rms_displacement_by_axis_at_298_K_Å": {"Cu": {"a": 0.114, "b": 0.1, "c": 0.134}, "H": {"a": 0.179, "b": 0.162, "c": 0.166}, "Se": {"a": 0.124, "b": 0.102, "c": 0.121}, "O": {"a": 0.146, "b": 0.132, "c": 0.142}}}, "structure": {"cell": {"a": 5.752, "b": 7.302, "c": 8.327, "beta": 130.18}, "sites": [["Cu", "2a", 0, 0, 0], ["H", "4e", 0.0739, 0.0981, 0.6669], ["Se", "4e", 0.3654, 0.6672, 0.2868], ["O", "4e", 0.0806, 0.737, 0.0354], ["O", "4e", 0.1702, 0.0188, 0.7943], ["O", "4e", 0.4186, 0.0508, 0.2487]], "relaxed_in": "r²SCAN+rVV10", "starting_structure": "a calculated one from the Materials Project"}, "ground_state": {"method": "r²SCAN+rVV10", "program": "dft", "energy_above_hull_meV_per_atom": 0, "magnetic_order": "antiferromagnetic"}, "notes_on_the_results": {"notes": ["The zone's boundary is listed only where a wave doubles the cell. The softest mode there has 45% of its kinetic energy on Se, 27% on O and 27% on Cu.", "The forces are those of its calculated antiferromagnetic order at 0 K."]}, "run_times": {"this_property": ["r²SCAN+rVV10 single point, 159 runs (spin-polarised): from 35 s (44 atoms, 64 k-points) to 2.2 min (88 atoms, 32 k-points) on 16 vCPUs, summing to 3.6 h.", "PBEsol+U single point, 2 runs (44 atoms, 16 k-points, spin-polarised): 32 to 37 s each on 4 vCPUs (AMD EPYC).", "PBEsol+U search for the lowest filling of the orbitals (44 atoms, 6 k-points, spin-polarised, light settings): 37 s on 4 vCPUs (AMD EPYC).", "PBEsol+U relaxation, 2 runs (44 atoms, spin-polarised): 35 s (16 k-points, 9 steps) and 37 s (80 k-points, 2 steps) on 16 vCPUs (AMD EPYC).", "PBEsol+U single point with band energies, 2 runs (44 atoms, 80 k-points, spin-polarised): 47 s (bands at 35 k-points) and 51 s (bands at 70 k-points) on 16 vCPUs (AMD EPYC).", "PBEsol+U DFPT permittivity and Born charges with their ground state (44 atoms, 36 k-points, further k-points of its own for the field's response, spin-polarised): 96 s on 16 vCPUs (AMD EPYC).", "phonopy, phonon spectrum and thermal properties from given force constants (22 atoms): 7 s on 4 vCPUs (AMD EPYC).", "phonopy, phonon density of states from given force constants (22 atoms): 3 s on 4 vCPUs (AMD EPYC).", "phonopy, phonon dispersion from given force constants (22 atoms): 2 s on 4 vCPUs (AMD EPYC).", "Together these used 59 vCPU-hours."]}}